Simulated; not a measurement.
{"formula": "FeS2", "space_group": "Pa-3", "property": "an insulator's quasiparticle gap, as photoemission measures it", "method": {"name": "G₀W₀, starting from the crystal as relaxed in r²SCAN", "program": "dft", "settings": {"start": "r²SCAN"}, "as_run": ["G₀W₀ from r²SCAN, by the DFT code, on the structure that r²SCAN relaxed in the DFT code, with the screening's full dependence on frequency and without spin–orbit coupling or phonons."], "by_quantity": ["band gap, least direct gap: G₀W₀ from r²SCAN"], "in_general": "One step of many-body perturbation theory corrects a starting functional's band edges for screened exchange and correlation. Excitons, phonons and spin–orbit coupling, which usually lower absorption edges, are left out. Started from r²SCAN it averaged 0.1 eV above 24 simple solids' measured gaps, and started from HSE06 0.3, scattering by 0.2. Those tests extrapolated the basis, where this calculation takes the DFT code's correction for it, and their errors needn't hold where compact d or f levels form a band edge. The DFT code calculates the quasiparticle levels. Our own scripts extrapolate them in k-points, apply the DFT code's correction for the incomplete basis, interpolate the corrections onto the crystal's denser bands, and for heavy atoms may estimate spin–orbit coupling from its effect in r²SCAN."}, "notes": ["G₀W₀ from r²SCAN, by the DFT code, on the structure that r²SCAN relaxed in the DFT code, with the screening's full dependence on frequency and without spin–orbit coupling or phonons."], "caution": "Some of these results are doubtful; see the notes after them.", "structure": {"cell": {"a": 5.403}, "sites": [["Fe", "4a", 0, 0, 0], ["S", "8c", 0.385, 0.385, 0.385]], "relaxed_in": "r²SCAN", "starting_structure": "a measured one from the Crystallography Open Database"}, "values": {"band_gap_by_G₀W₀_from_r²SCAN_in_eV": 1.02, "least_direct_gap_by_G₀W₀_from_r²SCAN_in_eV": 1.06, "excess_of_the_least_direct_gap_over_the_band_gap_by_G₀W₀_from_r²SCAN_in_eV": 0.04}, "notes_on_the_results": {"notes": ["Band gap by G₀W₀: 1.02 eV, indirect, from X to Γ. The least direct gap is 1.06 eV, at Γ. Other k-points, in another valley or along a flat band, lie so near an edge in energy that whether the gap is direct is too close to tell. Taken at face value, the valence band is 0.01 eV lower at a point near k = (0.21, 0.21, 0.07) than at X. Here k is in the reciprocal axes of the conventional cell.", "In r²SCAN, G₀W₀'s two edge states lie 0.92 eV apart. The quasiparticles' weights Z are 0.67 at the top and 0.78 at the bottom.", "Convergence: 54 k-points, with the screening and the empty bands cut off at 100 eV, give an unconverged 0.39 eV between the final edge states. Extrapolating the mesh, from 32 and 54 points, changes that by +0.01 eV. The DFT code's own correction for the incomplete basis, taken from two further runs on that finer mesh, one without it and one with it and with the program's own choice of bands and screening cutoff, changes those states' separation by +0.62 eV. An edge lies between the mesh's points, where the correction is interpolated. The numerical error is about ±0.25 eV, mostly from the basis. That error's share from the basis isn't measured for this crystal, but is taken as 40% of the correction, and at least 0.25 eV.", "The compact d levels of Fe converge very slowly with the basis in GW, so where they form a band edge, the gap rests on the DFT code's correction for that basis, and may be off by a few tenths of an eV. If the gap lies between d levels of Fe, it is among the least sure in GW, and two starts can differ by over 0.5 eV."], "on_the_method": {"caveats": ["The compact d levels of Fe converge very slowly with the basis in GW, so where they form a band edge, the gap rests on the DFT code's correction for that basis, and may be off by a few tenths of an eV.", "An edge lies between the mesh's points, where the correction is interpolated. The numerical error is about ±0.25 eV, mostly from the basis. That error's share from the basis isn't measured for this crystal, but is taken as 40% of the correction, and at least 0.25 eV."], "uncertainty_of_the_calculation": {"band gap": "0.25 eV"}}}, "run_times": {"this_calculation": ["G₀W₀@r²SCAN quasiparticle energies with their ground state, 2 runs (12 atoms, 414 bands, 100 eV screening cutoff): 2.5 min (32 k-points) and 4.2 min (54 k-points) on 4 vCPUs (Intel Xeon).", "G₀W₀@r²SCAN quasiparticle energies without the basis correction, with their ground state (12 atoms, 54 k-points, 414 bands, 100 eV screening cutoff): 29 s on 4 vCPUs (Intel Xeon).", "G₀W₀@r²SCAN quasiparticle energies with the basis correction, with their ground state (12 atoms, 54 k-points, 279 bands, 100 eV screening cutoff): 28 s on 4 vCPUs (Intel Xeon).", "r²SCAN single point with band energies (12 atoms, 128 k-points, bands at 8 k-points): 10 s on 4 vCPUs (Intel Xeon).", "Together these used 32 vCPU-minutes."]}}